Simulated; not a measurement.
{"material": "amorphous SiO₂/largely crystalline HfO₂ with an oxide layer of 75% Ce and 25% Ac", "family": "dipole layers between amorphous silica and largely crystalline hafnia", "design": {"dopant": "Ac", "codopant": "Ce", "share": 75}, "added_cations_1e14_per_cm2": {"Ac": 1.81, "Ce": 5.44}, "method": "Learned potentials made this structure. NEP89 quenched the two films, and PET-MAD relaxed them, and then, with every mass set to 25 u, melted the middle of the stack at 5000 K, held it at 3200 K for 4.5 ps, cooled it to 1400 K in 9 ps and then to 100 K, and relaxed it. r²SCAN at 500 eV (PAW, Γ point, dipole correction) then relaxed it for up to 12 steps, towards 0.12 eV/Å. Atoms tagged 0 stayed where the potentials put them, and those tagged 2 moved as one body. The undoped stacks' and crystalline oxides' values were calculated beforehand in the DFT code, with the same PAW files. A threshold shift is the vacuum step of a blank, which is the same stack with a layer of HfO₂, less this stack's.", "check_against_measurements": "This method missed its check: for six elements, differences between mean shifts were 0.32 V off, where 0.25 was allowed and predicting no change gives 0.44. That supports a large change's direction, and not its size. The other quantities are unchecked. No measured shift was compared for Ac. No measured shift was compared for Ce.", "limits": "There is no silicon channel, gate metal or fixed charge, and the layer was put at the interface by hand. The potentials have no explicit long-range electrostatics. PET-MAD's energies favour large dipoles more than r²SCAN's do, so it probably exaggerates differences between layers. The slab's free faces can set its gap. The melt's height is fixed by an assumed volume for each oxide, which the added thickness mostly repeats.", "note": "This is one small glass. Its step scatters from glass to glass by 0.6 to 1.2 V, depending on the layer, so only the mean of many is a prediction. A state's shares are as the DFT code divides it among the atoms, and another division would give other shares.", "zero_of_the_shifts": "The blank only adds HfO₂ to HfO₂, which should shift nothing, yet its vacuum step lies 0.26 ± 0.05 V from that of the stack with no layer, for an unknown cause. So the zero of these shifts is unsure by about that much, and those from the blank were mostly more negative than the measured ones.", "threshold_shift_of_all_cells_V": {"mean": -0.595, "standard_error": 0.069, "cells": 121, "mean_from_the_stack_with_no_layer": -0.328}, "r2SCAN": {"vacuum_step_hafnia_less_silica_eV": -0.471, "slab_gap_eV": 0.544, "highest_filled_state_shares": {"O": 0.95, "Si": 0.0, "Hf": 0.05, "Ce": 0.0, "Ac": 0.0}, "lowest_empty_state_shares": {"O": 0.04, "Si": 0.0, "Hf": 0.0, "Ce": 0.96, "Ac": 0.0}, "threshold_shift_V": -1.383, "largest_force_left_eV_per_angstrom": 0.101, "dopants": {"Ac": {"effective_coordination_number": 6.32, "oxygen_bond_angstrom": 2.583, "share_of_its_oxygens_on_Si": 0.21, "share_of_its_oxygens_on_Hf": 0.71}, "Ce": {"effective_coordination_number": 4.99, "oxygen_bond_angstrom": 2.246, "share_of_its_oxygens_on_Si": 0.64, "share_of_its_oxygens_on_Hf": 0.36}}, "Si_O_Si_bridges": 39, "oxygens_on_one_Si": 18, "O_O_bonds": 0}, "structure_from_the_learned_potentials": {"cell_angstrom": [10.5, 10.5, 30.0], "elements": "O O O O O O O O O O Si O O Si O Si O Si Si Si O O Si O Si Si O O O O O O O O O Si Si Si Si O O O O Si Si Si Si O O O O O O Si O Si Si Si O Si Si O O O Si O O O O O O O Hf O O Hf O O O Hf Hf O Hf O Hf Hf Hf Hf O Hf O O Hf O O O Hf Hf Hf O O O O O O O O O O O O Hf Hf O Hf Hf O O O Hf O O Hf O O O O O Hf O O O O O O Hf O O Hf O O O O Hf O Ce Ce Ce O O Ce O O O O O O O Ac Ac O Ce O Ce O O O", "tags": "00000010100110011001011100111000000101111111001101010010101110101011111111121122221111221121212211222221111222121122121111112121212212212211222211111111111111111111111", "positions_angstrom": [[5.554, 1.892, 6.364], [6.562, 4.452, 5.856], [10.26, 9.547, 7.802], [0.335, 1.472, 8.92], [4.855, 10.169, 7.729], [3.696, 0.195, 5.388], [2.022, 5.161, 9.584], [0.95, 10.071, 5.475], [7.759, 0.6, 16.804], [6.982, 8.707, 7.83], [5.445, 3.518, 6.658], [1.449, 2.877, 12.143], [3.623, 3.886, 11.246], [2.313, 3.588, 6.292], [0.058, 5.784, 8.067], [5.098, 6.905, 10.111], [1.654, 8.307, 12.225], [0.138, 5.9, 6.453], [1.889, 1.726, 8.524], [7.802, 1.753, 15.602], [4.656, 7.613, 8.634], [0.328, 6.841, 10.619], [1.613, 2.143, 15.861], [7.205, 9.951, 11.99], [2.177, 0.62, 5.848], [10.296, 10.442, 9.13], [8.267, 5.995, 11.567], [1.374, 0.278, 12.821], [9.762, 9.431, 12.15], [8.821, 9.131, 5.771], [3.919, 3.954, 6.2], [5.776, 3.847, 8.248], [0.394, 7.495, 6.103], [2.238, 0.575, 7.456], [6.264, 9.827, 5.588], [5.823, 9.344, 11.449], [7.304, 8.705, 6.216], [2.81, 2.402, 11.393], [0.459, 5.572, 9.595], [1.965, 5.609, 12.266], [8.836, 10.319, 9.826], [5.951, 5.601, 9.96], [6.0, 7.752, 11.158], [2.869, 5.265, 10.929], [7.601, 5.665, 6.298], [6.919, 4.729, 9.052], [8.638, 10.408, 11.45], [3.743, 1.825, 12.591], [7.612, 5.646, 7.921], [3.753, 6.582, 10.885], [9.173, 5.46, 5.852], [10.474, 6.763, 13.45], [2.057, 3.175, 7.839], [10.387, 9.056, 6.259], [0.913, 9.868, 10.194], [5.102, 0.3, 6.244], [6.006, 4.254, 15.491], [5.566, 8.991, 8.594], [2.574, 5.45, 15.282], [0.858, 9.658, 11.799], [8.771, 4.488, 11.196], [7.103, 7.134, 5.761], [5.222, 4.396, 14.076], [1.957, 2.213, 5.426], [0.912, 6.877, 12.155], [1.336, 4.87, 5.942], [5.659, 9.864, 9.938], [10.146, 4.41, 10.336], [2.844, 1.324, 18.757], [7.758, 3.834, 10.086], [2.742, 1.721, 9.925], [9.037, 1.418, 11.814], [8.406, 3.131, 19.388], [3.2, 2.101, 15.444], [8.344, 8.614, 16.991], [1.383, 7.201, 23.08], [7.64, 4.983, 18.458], [8.397, 7.019, 20.913], [8.382, 5.836, 24.556], [10.133, 4.536, 24.184], [4.885, 1.952, 23.083], [4.885, 5.833, 24.552], [9.924, 5.756, 20.488], [1.422, 3.0, 17.226], [1.128, 2.442, 19.221], [7.595, 6.607, 17.107], [6.631, 9.785, 24.182], [6.636, 4.54, 24.183], [0.313, 9.375, 18.091], [6.64, 0.749, 20.495], [6.631, 8.312, 22.79], [1.509, 1.583, 20.964], [1.382, 1.95, 23.084], [2.506, 3.949, 19.614], [1.382, 8.641, 24.605], [8.381, 0.583, 24.559], [7.121, 9.42, 15.441], [9.008, 10.239, 18.232], [10.131, 9.787, 24.183], [3.134, 3.062, 22.798], [10.133, 3.062, 22.796], [8.38, 8.642, 24.602], [4.886, 3.392, 24.609], [1.575, 7.255, 16.88], [3.229, 6.65, 18.845], [4.116, 8.72, 17.419], [5.102, 4.614, 20.052], [4.879, 0.583, 24.554], [10.133, 8.312, 22.793], [3.133, 8.314, 22.792], [9.758, 1.613, 18.68], [8.382, 7.2, 23.077], [3.308, 5.497, 20.5], [2.675, 9.052, 19.91], [4.882, 7.201, 23.078], [3.134, 4.536, 24.185], [8.28, 8.296, 14.244], [1.384, 5.832, 24.553], [7.87, 9.888, 19.708], [6.737, 5.839, 20.334], [2.655, 8.696, 14.864], [1.063, 3.339, 14.808], [1.384, 7.827, 18.849], [10.32, 4.047, 19.36], [8.384, 3.393, 24.609], [4.895, 7.001, 20.958], [10.13, 5.784, 22.597], [5.253, 9.976, 15.096], [8.383, 1.95, 23.084], [1.354, 6.665, 20.798], [1.382, 3.39, 24.612], [3.125, 0.534, 22.598], [7.348, 5.168, 15.496], [3.133, 5.785, 22.598], [10.128, 0.534, 22.599], [3.214, 0.418, 20.494], [4.882, 8.641, 24.606], [6.63, 0.535, 22.598], [4.648, 8.207, 19.252], [5.089, 9.948, 20.046], [1.38, 0.582, 24.557], [6.634, 5.785, 22.595], [6.636, 3.063, 22.795], [3.131, 9.788, 24.183], [5.031, 4.774, 16.674], [3.845, 7.274, 16.032], [8.305, 6.261, 13.678], [0.608, 5.2, 16.639], [8.246, 4.495, 20.851], [8.972, 3.942, 12.716], [3.123, 3.927, 13.891], [9.489, 6.328, 15.996], [6.213, 7.504, 15.898], [7.868, 0.649, 14.397], [10.269, 6.613, 18.692], [9.089, 2.688, 15.45], [4.79, 1.75, 20.949], [8.259, 1.895, 20.984], [0.274, 8.756, 15.368], [4.577, 3.013, 18.273], [6.437, 2.677, 15.791], [3.57, 0.027, 14.009], [6.704, 2.091, 18.933], [10.128, 2.131, 13.437], [6.381, 7.203, 18.747], [4.573, 9.606, 12.378], [0.863, 0.76, 15.552]]}, "structure_after_r2SCAN": {"cell_angstrom": [10.5, 10.5, 30.0], "elements": "O O O O O O O O O O Si O O Si O Si O Si Si Si O O Si O Si Si O O O O O O O O O Si Si Si Si O O O O Si Si Si Si O O O O O O Si O Si Si Si O Si Si O O O Si O O O O O O O Hf O O Hf O O O Hf Hf O Hf O Hf Hf Hf Hf O Hf O O Hf O O O Hf Hf Hf O O O O O O O O O O O O Hf Hf O Hf Hf O O O Hf O O Hf O O O O O Hf O O O O O O Hf O O Hf O O O O Hf O Ce Ce Ce O O Ce O O O O O O O Ac Ac O Ce O Ce O O O", "tags": "00000010100110011001011100111000000101111111001101010010101110101011111111121122221111221121212211222221111222121122121111112121212212212211222211111111111111111111111", "positions_angstrom": [[5.554, 1.892, 6.364], [6.562, 4.452, 5.856], [10.26, 9.547, 7.802], [0.335, 1.472, 8.92], [4.855, 10.169, 7.729], [3.696, 0.195, 5.388], [2.009, 5.069, 9.607], [0.95, 10.071, 5.475], [7.783, 0.511, 16.827], [6.982, 8.707, 7.83], [5.445, 3.518, 6.658], [1.42, 2.835, 12.132], [3.628, 3.84, 11.289], [2.313, 3.588, 6.292], [0.058, 5.784, 8.067], [5.079, 6.89, 10.102], [1.669, 8.276, 12.208], [0.138, 5.9, 6.453], [1.889, 1.726, 8.524], [7.814, 1.671, 15.632], [4.656, 7.613, 8.634], [0.345, 6.78, 10.629], [1.607, 2.059, 15.898], [7.208, 9.879, 11.997], [2.177, 0.62, 5.848], [10.296, 10.442, 9.13], [8.293, 5.952, 11.56], [1.321, 0.215, 12.879], [9.749, 9.354, 12.122], [8.821, 9.131, 5.771], [3.919, 3.954, 6.2], [5.776, 3.847, 8.248], [0.394, 7.495, 6.103], [2.238, 0.575, 7.456], [6.264, 9.827, 5.588], [5.804, 9.325, 11.459], [7.304, 8.705, 6.216], [2.795, 2.366, 11.409], [0.458, 5.522, 9.588], [1.989, 5.573, 12.292], [8.832, 10.299, 9.816], [5.96, 5.601, 9.966], [5.935, 7.729, 11.192], [2.869, 5.207, 10.94], [7.601, 5.665, 6.298], [6.919, 4.729, 9.052], [8.631, 10.345, 11.44], [3.678, 1.776, 12.637], [7.612, 5.646, 7.921], [3.726, 6.533, 10.846], [9.173, 5.46, 5.852], [10.504, 6.716, 13.452], [2.057, 3.175, 7.839], [10.387, 9.056, 6.259], [0.91, 9.872, 10.208], [5.102, 0.3, 6.244], [6.026, 4.201, 15.52], [5.566, 8.991, 8.594], [2.535, 5.29, 15.437], [0.844, 9.619, 11.808], [8.769, 4.434, 11.184], [7.103, 7.134, 5.761], [5.165, 4.326, 14.144], [1.957, 2.213, 5.426], [0.938, 6.84, 12.154], [1.336, 4.87, 5.942], [5.668, 9.847, 9.946], [10.128, 4.356, 10.305], [2.893, 1.234, 18.808], [7.737, 3.806, 10.082], [2.738, 1.706, 9.93], [9.015, 1.353, 11.831], [8.47, 3.013, 19.448], [3.194, 2.032, 15.466], [8.361, 8.509, 17.035], [1.444, 7.106, 23.136], [7.737, 4.906, 18.475], [8.473, 6.919, 20.927], [8.444, 5.741, 24.612], [10.194, 4.441, 24.24], [4.946, 1.857, 23.139], [4.946, 5.738, 24.608], [9.974, 5.634, 20.57], [1.414, 2.913, 17.26], [1.193, 2.338, 19.284], [7.586, 6.516, 17.144], [6.692, 9.69, 24.238], [6.697, 4.445, 24.239], [0.317, 9.231, 18.181], [6.697, 0.658, 20.559], [6.693, 8.217, 22.846], [1.574, 1.502, 21.021], [1.443, 1.855, 23.14], [2.544, 3.89, 19.628], [1.443, 8.546, 24.661], [8.442, 0.488, 24.615], [7.139, 9.346, 15.492], [9.037, 10.15, 18.284], [10.192, 9.692, 24.239], [3.195, 2.967, 22.854], [10.194, 2.967, 22.852], [8.441, 8.547, 24.658], [4.948, 3.298, 24.665], [1.636, 7.173, 16.96], [3.278, 6.577, 18.896], [4.171, 8.632, 17.468], [5.155, 4.54, 20.107], [4.941, 0.488, 24.61], [10.194, 8.217, 22.849], [3.194, 8.218, 22.848], [9.817, 1.502, 18.72], [8.444, 7.105, 23.133], [3.367, 5.407, 20.555], [2.747, 8.976, 19.975], [4.943, 7.106, 23.134], [3.195, 4.441, 24.241], [8.301, 8.213, 14.292], [1.445, 5.737, 24.609], [7.903, 9.788, 19.743], [6.792, 5.75, 20.384], [2.728, 8.551, 14.891], [1.049, 3.209, 14.817], [1.46, 7.76, 18.96], [10.376, 3.922, 19.458], [8.445, 3.298, 24.665], [4.955, 6.923, 21.006], [10.191, 5.689, 22.653], [5.297, 9.976, 15.129], [8.444, 1.855, 23.14], [1.404, 6.601, 20.857], [1.444, 3.295, 24.668], [3.187, 0.44, 22.654], [7.366, 5.12, 15.451], [3.194, 5.69, 22.654], [10.19, 0.439, 22.655], [3.286, 0.347, 20.565], [4.944, 8.546, 24.662], [6.691, 0.44, 22.654], [4.706, 8.131, 19.326], [5.148, 9.87, 20.089], [1.441, 0.487, 24.613], [6.696, 5.69, 22.651], [6.697, 2.968, 22.851], [3.193, 9.693, 24.239], [5.128, 4.781, 16.735], [3.896, 7.156, 16.125], [8.363, 6.203, 13.668], [0.652, 5.164, 16.854], [8.28, 4.403, 20.89], [8.969, 3.888, 12.702], [3.074, 3.843, 13.932], [9.555, 6.207, 16.047], [6.212, 7.451, 15.921], [7.895, 0.587, 14.414], [10.424, 6.408, 18.715], [9.101, 2.609, 15.478], [4.852, 1.672, 20.983], [8.323, 1.798, 21.035], [0.32, 8.651, 15.444], [4.653, 2.913, 18.345], [6.461, 2.626, 15.826], [3.559, -0.05, 14.075], [6.785, 1.977, 18.977], [10.106, 2.052, 13.461], [6.401, 7.099, 18.764], [4.566, 9.626, 12.393], [0.895, 0.653, 15.613]]}, "run_times": ["melt and quench of 2 cells with the learned potential PET-MAD, 64 runs (167 atoms): 2,176 to 5,663 s each on 4 vCPUs (AMD EPYC, Intel Xeon).", "r²SCAN relaxation, 126 runs (167 atoms): 623 to 8,731 s each on 16 vCPUs (AMD EPYC, Intel Xeon).", "HSE06 single point, 4 runs (167 atoms): 1,169 to 1,828 s each on 16 vCPUs (AMD EPYC, Intel Xeon).", "r²SCAN relaxation, with no result as it passed its time limit: 21,604 s on 16 vCPUs (Intel Xeon)."]}